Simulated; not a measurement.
{"formula": "Hg3CdS4", "space_group": "I-42m", "property": "point defect", "of": {"defect": "interstitial H"}, "method": {"name": "r²SCAN+rVV10 supercell at one k-point, searched from several starting structures in PBEsol, corrected for its size, and set against HSE06's band edges", "program": "VASP 6.6.1, with our DFT code for the band edges and the permittivity, and pydefect 0.10.1 for the correction", "known_error": "Hydrogen's levels were 0.07 eV from measured ones on average in eight semiconductors; formation energies were 0.5 eV off for Schottky and Frenkel pairs, nearly all in halides, and a like calculation of neutral oxygen vacancies was 0.8 eV off."}, "notes": ["Charges from +1 to −1 were calculated, in a supercell of 48 atoms whose images lie 11.0 Å apart. There, at one mean-value k-point, away from Γ, VASP relaxed eleven defect structures with PBEsol, and then, with r²SCAN+rVV10, the best at each charge that the defect held. A relaxation stops, often at its first step in the second functional, once it is predicted to gain under 4 meV more in the first or 8 meV in the second, and that gain is counted. One that runs out of steps may have up to 50 meV left. The size correction (after Kumagai and Oba) uses a static permittivity of 18.3 to 18.4 by axis, from our DFT code's perturbation theory with r²SCAN. That functional gives this crystal a direct gap of only 0.24 eV, so the permittivity is a rough one, from a coarse k-mesh that avoids the points of high symmetry.", "H₂ is taken as no richer than at 1000 K and 1 bar, and all else is at 0 K. Steam and hydrogen's other gaseous compounds are counted only as solids at 0 K, so in a crystal that hydrogen reduces easily the true formation energy is higher.", "The remaining notes are on the crystal's structure and ground state.", "The ground state's two gaps alone don't show whether spin–orbit coupling has inverted the bands."], "caution": "Some of these results are doubtful; see the notes after them.", "values": {"host_band_gap_eV": 0.82, "stable_charges": [1, 0], "transition_levels": [{"charges": "+1/0", "above_valence_band_eV": 0.82, "below_conduction_band_eV": 0.0, "kind": "shallow donor"}], "formation_energy_with_fermi_level_at_valence_band_top_eV": {"+1": 0.11, "0": 0.93}, "formation_energy_with_fermi_level_in_mid_gap_eV": 0.52, "growth_for_these_energies": {"favours_the_defect": "most", "chemical_potentials_from_elements_at_0_K_eV": {"H": -0.71}, "in_equilibrium_with": ["H₂ gas at 1000 K and 1 bar"]}}, "structure": {"cell": {"a": 5.883, "c": 11.767}, "sites": [["Hg", "2a", 0, 0, 0], ["Hg", "4d", 0, 0.5, 0.25], ["Cd", "2b", 0, 0, 0.5], ["S", "8i", 0.2484, 0.2484, 0.3758]], "relaxed_in": "r²SCAN+rVV10", "starting_structure": "a calculated one from the Alexandria database"}, "ground_state": {"method": "r²SCAN+rVV10", "program": "our DFT code", "energy_above_hull_meV_per_atom": 35, "magnetic_order": "none"}, "notes_on_the_results": {"notes": ["Aligned by the mean electrostatic potential, HSE06's valence-band top lies 0.33 eV below r²SCAN+rVV10's, and its conduction-band bottom 0.30 eV above r²SCAN+rVV10's, whose gap is 0.19 eV with the supercell's settings. These values leave out spin–orbit coupling, which narrows the ground state's gap by 0.05 eV. Unless it is said below, a deep level stays put while those edges move, so its depth changes by that edge's shift.", "The level (+1/0) is shallow: no deeper state of its electron was found by a search that began in PBEsol, and a hydrogen-like model with a calculated band mass of 0.07 free-electron masses binds it by under 0.01 eV.", "At a charge of +1, it has 1 S at 1.36 Å, and one Hg atom has moved 0.8 Å away from it.", "With the Fermi level at the valence-band top, the formation energy is 3.64 eV at a charge of −1. By these runs that charge is never stable, and in a larger cell the defect may not keep it.", "Only its likeliest places were calculated, so a lower one may have been missed. With so narrow a gap in r²SCAN the bands are far from parabolic, so the band mass is rough, and so is a shallow level's depth. Only the nearest neighbours are listed, so longer bonds may be left out.", "The remaining notes are on the crystal's structure and ground state.", "In r²SCAN+rVV10, a gap as narrow as this crystal's is often half the real one, or less."]}, "run_times": {"this_property": ["Our DFT code, r²SCAN single point, 2 runs (8 atoms): 7 s (200 k-points) and 10 s (75 k-points) on 4 vCPUs.", "Our DFT code, r²SCAN single point with band energies, 3 runs (8 atoms): from 7 s (147 k-points, bands at 3 k-points) to 22 s (147 k-points, bands at 70 k-points) on 4 vCPUs, summing to 37 s.", "Our DFT code, HSE06 single point (8 atoms, 75 k-points): 35 s on 16 vCPUs (AMD EPYC).", "Our DFT code, HSE06 single point with band energies (8 atoms, 75 k-points, bands at 3 k-points): 58 s on 16 vCPUs (AMD EPYC).", "Our DFT code, r²SCAN DFPT permittivity and Born charges with their ground state (8 atoms, 75 k-points): 9.1 min on 4 vCPUs (AMD EPYC).", "Our DFT code, r²SCAN DFPT Γ-point phonons with their ground state (8 atoms, 75 k-points): 7.1 min on 16 vCPUs (AMD EPYC).", "pydefect, finite-size charge corrections, 12 runs: 2 to 3 s each on 4 vCPUs (AMD EPYC), summing to 28 s.", "Its runs, timed or not, include those on the perfect crystal, and any on an element, but not those behind its hull of competing phases."]}}